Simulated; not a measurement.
{"material": "amorphous Fe₅₈Cr₃₂B₁₀", "nominal_atomic_percent": {"B": 10.0, "Cr": 32.0, "Fe": 58.0}, "how_its_cells_were_made": "The learned potential PET-OMat-S 1.0 cooled 4 melts of about 100 atoms (starting temperature 2300 to 2500 K) at 63 to 69 K/ps, with its pressure corrected to DFT's, to 45% of their starting temperature, and then to 300 K in a few ps. VASP, in r²SCAN at one k-point, with collinear spin from a ferromagnetic start, then relaxed each glass's atoms and volume at 0 K. So fast a quench leaves more disorder than a real glass has, and the composition may really crystallise or unmix.", "cell": "Number 3 of 4. One cell's values scatter about the glass's.", "atoms_in_the_cell": {"B": 10, "Cr": 32, "Fe": 58}, "structure": {"method": "A learned potential's quench, relaxed in r²SCAN by VASP.", "cubic_cell_side_angstrom": 10.542, "positions_angstrom": {"B": [[3.53, 1.2, 5.36], [5.52, 9.66, 10.44], [6.47, 5.57, 2.66], [3.27, 6.42, 7.31], [0.61, 7.21, 0.72], [8.29, 5.29, 2.46], [8.58, 6.97, 8.74], [5.0, 2.28, 1.21], [3.86, 1.87, 10.34], [8.98, 4.5, 10.01]], "Cr": [[6.11, 9.99, 8.33], [6.67, 1.03, 1.93], [8.81, 3.4, 8.1], [5.4, 3.51, 10.03], [7.01, 5.21, 0.56], [6.88, 3.39, 2.25], [3.5, 10.38, 9.25], [6.78, 7.77, 10.06], [7.98, 10.12, 6.58], [2.35, 6.55, 9.29], [6.99, 3.98, 6.29], [1.62, 0.71, 0.75], [8.12, 8.04, 4.78], [1.64, 8.89, 2.14], [9.35, 1.1, 0.87], [1.17, 6.36, 6.51], [9.12, 6.49, 0.27], [0.45, 10.5, 9.06], [9.12, 3.83, 4.12], [0.6, 2.71, 2.43], [1.79, 4.54, 7.98], [9.83, 7.81, 6.97], [4.8, 1.91, 3.38], [5.43, 4.36, 4.19], [7.18, 5.16, 8.68], [4.13, 1.92, 8.12], [2.95, 3.12, 4.0], [4.58, 7.96, 8.21], [4.05, 0.2, 1.31], [2.78, 6.56, 1.17], [3.14, 4.14, 10.24], [1.85, 8.92, 10.35]], "Fe": [[4.61, 4.39, 1.78], [3.27, 5.12, 5.67], [4.16, 8.26, 0.26], [7.45, 5.59, 4.41], [10.51, 5.59, 2.33], [10.3, 4.09, 6.23], [7.6, 10.17, 0.09], [5.5, 6.2, 6.27], [6.59, 2.33, 8.04], [8.82, 1.89, 6.03], [2.05, 0.73, 7.15], [6.92, 10.33, 4.17], [4.54, 4.54, 7.81], [9.41, 10.25, 4.6], [5.77, 1.13, 10.06], [3.87, 5.93, 3.52], [4.55, 10.04, 4.25], [3.72, 8.37, 2.9], [1.15, 4.54, 4.41], [0.43, 8.45, 4.96], [8.82, 1.6, 3.25], [9.92, 9.17, 0.57], [0.69, 4.95, 0.06], [5.98, 9.1, 1.92], [10.43, 10.29, 6.75], [0.21, 0.07, 2.77], [2.94, 2.51, 1.57], [7.68, 7.31, 2.21], [4.67, 3.02, 5.91], [8.57, 5.79, 6.6], [10.0, 7.92, 2.67], [3.47, 7.75, 5.51], [9.24, 3.81, 1.38], [0.16, 7.63, 9.17], [5.3, 6.78, 1.57], [1.71, 6.83, 3.77], [10.36, 2.72, 9.97], [2.2, 4.65, 2.17], [8.4, 9.72, 2.42], [7.2, 7.66, 7.4], [6.97, 2.26, 4.56], [0.66, 1.68, 4.91], [1.94, 8.7, 7.53], [5.79, 7.44, 3.94], [1.99, 2.21, 9.25], [8.63, 0.92, 8.68], [2.13, 9.97, 5.05], [5.76, 0.91, 6.06], [10.08, 5.44, 8.51], [0.2, 2.12, 7.57], [7.75, 2.77, 10.27], [4.84, 5.95, 9.85], [2.29, 2.92, 6.41], [3.96, 10.04, 6.76], [5.83, 8.84, 5.93], [2.46, 0.82, 3.24], [9.88, 6.27, 4.59], [8.75, 9.07, 8.83]]}}, "density": {"method": "The volume that VASP's r²SCAN gave after the learned potential's quench.", "known_error": "Against 31 measured amorphous metals it was 3% high on average, and its root-mean-square error in a change was 9%.", "g_per_cm3": 7.1}}